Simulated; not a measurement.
{"formula": "Sc3O2Se2", "space_group": "C2/m", "property": "optical response and colour of a metal", "method": {"name": "r²SCAN", "program": "dft", "known_error": "In our tests on 21 metals, its reflectance near 633 nm missed the measured one by 4 percentage points in the median, but by 19 to 28 in copper, TiN and AuAl₂, and in an earlier test by 38 in VN."}, "notes": ["The spectrum is that of independent particles, without local fields or spin–orbit coupling. The free electrons' damping isn't calculated, but taken as 0.1 eV. The transitions between bands are smeared by 0.1 eV, and their lifetimes, which would smooth peaks and dips, are left out.", "A reflectance is a flat surface's at normal incidence, and the colour is that of its mirror reflection in daylight. They and ε are means over polarisations. The film is free-standing and has that mean ε, and the sunlight is AM1.5G. The sphere is far smaller than the wavelength, and a value for a range is a mean over photon energy. The dip is the lowest clear local minimum from 390 to 750 nm, and its place is only rough.", "The lowest plasmon is taken as the first energy at which ε₁ rises through zero with an ε₂ under 2, or under 5 if that zero is sharp. The strongest peak of energy loss can lie far higher."], "structure": {"cell": {"a": 12.244, "b": 3.585, "c": 6.037, "beta": 115.36}, "sites": [["Sc", "2a", 0, 0, 0], ["Sc", "4i", 0.2424, 0, 0.709], ["O", "4i", 0.1716, 0, 0.3258], ["Se", "4i", 0.4027, 0, 0.1961]], "relaxed_in": "r²SCAN", "starting_structure": "a calculated one from the Alexandria database"}, "values": {"unscreened_plasma_energy_of_free_electrons_eV": 2.33, "least_unscreened_plasma_energy_over_polarisations_eV": 1.45, "polarisation_of_plasmon_and_onset": "in the direction in which the crystal conducts best", "lowest_plasmon_eV": 1.57, "interband_onset_eV": null, "width_of_clear_window_above_plasmon_eV": 0.26, "reflectance_percent": {"450 nm": 19, "550 nm": 12, "633 nm": 11, "650 nm": 11}, "permittivity_at_633_nm": {"ε1": 3.1, "ε2": 1.7}, "dip_in_reflectance": {"wavelength_nm": 610, "reflectance_percent": 11}, "interband_ε2": {"0.5 eV": 17, "0.75 eV": 5.6, "1 eV": 4.8, "1.25 eV": 3.4, "1.5 eV": 3.1, "2 eV": 1.5, "3 eV": 0.93, "5 eV": 7.5}, "colour_CIELAB": {"L*": 42, "a*": 2, "b*": -13, "C*": 14}, "sunlight_absorbed_by_an_opaque_piece_percent": 75, "daylight_through_a_10_nm_film_percent": 88, "width_of_hyperbolic_range_eV": 0.34, "absorption_of_a_small_sphere_in_water_um2_per_um3": {"400 to 700 nm": 3.6, "700 to 1350 nm": 14}, "mean_interband_ε2_from_800_to_2500_nm": 5.8}, "ground_state": {"method": "r²SCAN", "program": "dft", "energy_above_hull_meV_per_atom": 78, "magnetic_order": "none"}, "notes_on_the_results": {"notes": ["The free electrons' plasma energy is 2.33 eV (3.0 along b, 2.3 at 23° from a and 1.5 at 48° from c). The plasmon is given for light polarised in the direction in which the crystal conducts best. With the transitions between bands, the lowest plasmon lies at 1.57 eV, where that polarisation's ε₁ rises through zero and ε₂, with the free electrons' part, is 1.1.", "Up to 8 eV, the mean ε₂ of the transitions between bands has local peaks of 19 at 0.4 eV and 8.0 at 6.2 eV. For light polarised in the direction in which the crystal conducts best, the ε₂ of the transitions between bands is already over 1 at 0.3 eV, the lowest energy that is looked at, so no onset is given. But it falls under 1 higher up. Counting only energies below 5 eV, it stays there longest from 2.01 eV, and that stretch ends at 2.99 eV. It stays under 1 from the plasmon up to 1.83 eV, which is a clear window of 0.26 eV.", "At 633 nm, depending on the polarisation, the reflectance runs from 8 to 14%, a contrast of 6 points.", "Between 0.5 and 5 eV, a small sphere of it in water absorbs with its most prominent peak at 1.33 eV, where its cross-section for each volume is 26 μm² per μm³ and ε is −3.1 + 2.3i for the polarisation that absorbs most. The sphere's plasmon needs ε₁ near −3.5 and a small ε₂.", "From 1.06 eV to 1.40 eV the crystal is hyperbolic: ε₁ is negative for one polarisation and positive for another, and in both larger in size than ε₂. The loss matters least at 1.28 eV, where ε is −4.1 + 2.7i along b and 6.4 + 3.6i nearly perpendicular to the ab plane. Its lower end is set by the negative ε₁, and just beyond it ε is −6.7 + 6.8i along b. Its upper end is set by the negative ε₁, and just beyond it ε is −1.9 + 1.9i along b. The next widest such range is from 0.76 to 1.02 eV."]}, "run_times": {"this_property": ["r²SCAN single point with independent-particle optics (7 atoms, 480 k-points, 240-point k-mesh for the optics, 90 bands, k·p interpolation between the k-points): 95 s on 4 vCPUs (AMD EPYC)."]}}